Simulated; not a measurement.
{"formula": "LaPd2As2", "space_group": "I4/mmm", "property": "the elastic constants, and the bulk, shear and Young's moduli, in a hybrid", "method": {"name": "small strains in a hybrid, starting from the crystal as relaxed in r²SCAN0", "program": "dft", "run_in": "r²SCAN0", "as_run": ["The DFT code strained the relaxed crystal in r²SCAN0. Its stresses are corrected for a coarse k-mesh by runs of r²SCAN. r²SCAN has next to no gap there, so a second coarse mesh checks that correction. With unscreened exchange a metal's shear constants may be further off."], "in_general": "The crystal is strained slightly along each independent direction, in the hybrid that relaxed it and its own magnetic order. Each cell's atoms are relaxed on a coarse k-mesh, and r²SCAN's change of stress on a fine one corrects for that, except in a magnetic or correlated insulator, or where a strain nearly closes r²SCAN's gap. The moduli are Hill's means at 0 K. The DFT code relaxes the crystal and each strained cell's atoms, and gives the stresses. Our own scripts combine them and fit the constants.", "caveats": ["Those differ slightly, which adds to the error of any difference between the runs, and can by itself fail a check."]}, "notes": ["The DFT code strained the relaxed crystal in r²SCAN0. Its stresses are corrected for a coarse k-mesh by runs of r²SCAN. r²SCAN has next to no gap there, so a second coarse mesh checks that correction. With unscreened exchange a metal's shear constants may be further off."], "values": {"bulk_modulus_in_GPa": 119, "shear_modulus_in_GPa": 47, "Young's_modulus_in_GPa": 126}, "structure": {"cell": {"a": 4.332, "c": 10.254}, "sites": [["La", "2a", 0, 0, 0], ["Pd", "4d", 0, 0.5, 0.25], ["As", "4e", 0, 0, 0.3797]], "relaxed_in": "r²SCAN0", "starting_structure": "a calculated one from the Materials Project"}, "notes_on_the_results": {"notes": ["Elastic constants in GPa (atoms relaxed under strains of about 2%, x along a and y in the plane of a and b): C₁₁ = 178, C₁₂ = 64.2, C₁₃ = 105, C₃₃ = 179, C₄₄ = 66.1, C₆₆ = 32.2.", "A polycrystal, by Hill's mean: bulk modulus 119 GPa, shear modulus 47.4 GPa, Young's modulus 126 GPa, Poisson's ratio 0.32.", "With 243 k-points on the coarse mesh in place of 147, the bulk and shear moduli are 120 and 49.6 GPa, and single strains' stiffnesses move by up to 15%.", "Held at r²SCAN0's lattice and not its own, and with its atoms relaxed, r²SCAN gives a bulk modulus of 122 GPa and a shear modulus of 42.9 GPa."], "on_the_method": {"caveats": ["With 243 k-points on the coarse mesh in place of 147, the bulk and shear moduli are 120 and 49.6 GPa, and single strains' stiffnesses move by up to 15%."]}}, "run_times": {"this_calculation": ["r²SCAN relaxation in a fixed cell for the elastic constants, 5 runs (5 atoms, 16×16×16 k-mesh): from 16 s (3 steps) to 3.4 min (6 steps) on 16 vCPUs, summing to 6.7 min.", "r²SCAN0 relaxation in a fixed cell for the elastic constants, 4 runs (5 atoms, 147 k-points): from 46 s (1 step) to 5.7 min (4 steps) on 16 vCPUs, summing to 13 min.", "r²SCAN single point for the elastic constants, 8 runs (5 atoms): from 5 s (147 k-points) to 7 s (243 k-points) on 4 vCPUs (AMD EPYC), summing to 46 s.", "r²SCAN single point for the elastic constants, 4 runs (5 atoms, 16×16×16 k-mesh): 11 to 50 s each on 16 vCPUs, summing to 1.9 min.", "r²SCAN0 single point for the elastic constants, 4 runs (5 atoms, 243 k-points): 47 s to 2.5 min each on 16 vCPUs, summing to 5.2 min.", "Together these used 7.2 vCPU-hours."]}}